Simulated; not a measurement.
{"formula": "CaMn3Sn4O12", "space_group": "Im-3", "property": "infrared spectrum", "method": {"name": "r²SCAN+U (U = 1.7 eV on Mn), from the harmonic vibrations at Γ and the Born charges, with those charges from Berry phases, and with the electronic permittivity in HSE06", "program": "dft", "known_error": "In our tests of r²SCAN on 200 measured infrared and Raman lines of 41 crystals, half of the frequencies were within 1.6% and nine in ten within 7%, soft ones worst, but no intensity was compared with a measurement; none of those tests was on a magnet."}, "notes": ["In our tests HSE06's electronic permittivity was 5% below the measured one in MnO, and 7 to 25% below PBEsol+U's in four oxides.", "By symmetry, the optical modes are 2Ag + 2Eg + 4Tg, seen in Raman spectra alone; 11Tu, seen in infrared spectra alone; and 2Au + 2Eu, seen in neither.", "Only a few kinds of bond are examined in naming a mode's motion, so it may also stretch others.", "The magnetic order has less symmetry than the atoms, and the modes are averaged over its domains, so any splitting that it causes is left out.", "The lines are at their harmonic, transverse frequencies, and a negative one is imaginary. Stability away from Γ wasn't calculated. Intensities are areas, averaged over directions and for a mole of the formula as it's written. A relative one has the largest as 100, and is null where symmetry forbids the line. Only the main shares of the kinetic energy are given.", "The values leave out spin–orbit coupling.", "The remaining notes are on the crystal's structure and ground state.", "In our tests on oxides of divalent Mn or Ni, the gap in r²SCAN with a U was mostly too narrow, by up to 1.8 eV.", "r²SCAN+U can choose the wrong magnetic order, or give one to a crystal that really has none."], "caution": "Some of these results are doubtful; see the notes after them.", "structure": {"cell": {"a": 7.808}, "sites": [["Ca", "2a", 0, 0, 0], ["Mn", "6b", 0, 0.5, 0.5], ["Sn", "8c", 0.25, 0.25, 0.25], ["O", "24g", 0, 0.1836, 0.2998]], "relaxed_in": "r²SCAN+U (U = 1.7 eV on Mn)", "starting_structure": "a calculated one from the Open Quantum Materials Database"}, "values": {"infrared_active_lines": 11, "strongest_line_cm-1": null, "as_calculated_for_the_unstable_structure": {"strongest_line_cm-1": 642, "its_intensity_km_per_mol": 3667, "total_intensity_km_per_mol": 14784, "highest_polar_longitudinal_frequency_cm-1": 730, "lines": [{"frequency_cm-1": -65, "symmetry": "Tu", "relative_intensity": 42, "raman_active": false, "kinetic_energy": "Mn 70%, O 21%"}, {"frequency_cm-1": 41, "symmetry": "Tu", "relative_intensity": 26, "raman_active": false, "kinetic_energy": "Ca 63%, O 16%"}, {"frequency_cm-1": 142, "symmetry": "Eu", "relative_intensity": null, "raman_active": false, "kinetic_energy": "Sn 94%"}, {"frequency_cm-1": 149, "symmetry": "Tu", "relative_intensity": 0, "raman_active": false, "kinetic_energy": "Mn 67%, Sn 15%"}, {"frequency_cm-1": 152, "symmetry": "Au", "relative_intensity": null, "raman_active": false, "kinetic_energy": "Sn 93%"}, {"frequency_cm-1": 156, "symmetry": "Tu", "relative_intensity": 13, "raman_active": false, "kinetic_energy": "Mn 33%, Sn 32%, O 32%"}, {"frequency_cm-1": 168, "symmetry": "Tg", "relative_intensity": null, "raman_active": true, "kinetic_energy": "O 100%"}, {"frequency_cm-1": 188, "symmetry": "Eg", "relative_intensity": null, "raman_active": true, "kinetic_energy": "O 100%"}, {"frequency_cm-1": 205, "symmetry": "Tu", "relative_intensity": 16, "raman_active": false, "kinetic_energy": "O 60%, Sn 35%"}, {"frequency_cm-1": 235, "symmetry": "Tu", "relative_intensity": 32, "raman_active": false, "kinetic_energy": "O 39%, Sn 31%, Mn 26%"}, {"frequency_cm-1": 309, "symmetry": "Tu", "relative_intensity": 7, "raman_active": false, "kinetic_energy": "Sn 53%, Mn 36%"}, {"frequency_cm-1": 336, "symmetry": "Tu", "relative_intensity": 56, "raman_active": false, "kinetic_energy": "Sn 45%, O 24%, Mn 21%"}, {"frequency_cm-1": 365, "symmetry": "Tg", "relative_intensity": null, "raman_active": true, "kinetic_energy": "O 100%", "motion": "stretches Mn–O"}, {"frequency_cm-1": 366, "symmetry": "Ag", "relative_intensity": null, "raman_active": true, "kinetic_energy": "O 100%"}, {"frequency_cm-1": 448, "symmetry": "Ag", "relative_intensity": null, "raman_active": true, "kinetic_energy": "O 100%", "motion": "stretches Mn–O"}, {"frequency_cm-1": 452, "symmetry": "Tu", "relative_intensity": 19, "raman_active": false, "kinetic_energy": "O 86%", "motion": "stretches Mn–O"}, {"frequency_cm-1": 456, "symmetry": "Tu", "relative_intensity": 92, "raman_active": false, "kinetic_energy": "O 87%", "motion": "stretches Mn–O"}, {"frequency_cm-1": 519, "symmetry": "Tg", "relative_intensity": null, "raman_active": true, "kinetic_energy": "O 100%", "motion": "stretches Sn–O"}, {"frequency_cm-1": 529, "symmetry": "Eg", "relative_intensity": null, "raman_active": true, "kinetic_energy": "O 100%", "motion": "stretches Mn–O"}, {"frequency_cm-1": 613, "symmetry": "Au", "relative_intensity": null, "raman_active": false, "kinetic_energy": "O 93%", "motion": "stretches Sn–O"}, {"frequency_cm-1": 616, "symmetry": "Eu", "relative_intensity": null, "raman_active": false, "kinetic_energy": "O 94%", "motion": "stretches Sn–O"}, {"frequency_cm-1": 642, "symmetry": "Tu", "relative_intensity": 100, "raman_active": false, "kinetic_energy": "O 95%", "motion": "stretches Sn–O"}, {"frequency_cm-1": 711, "symmetry": "Tg", "relative_intensity": null, "raman_active": true, "kinetic_energy": "O 100%", "motion": "stretches Sn–O"}]}}, "ground_state": {"method": "r²SCAN+U", "program": "dft", "energy_above_hull_meV_per_atom": 49, "magnetic_order": "antiferromagnetic"}, "notes_on_the_results": {"notes": ["The second strongest line, at 456 cm⁻¹, is 92% as strong as the strongest, so a small error could make them change places. No line or strength counts as a value, since the structure is unstable.", "The Born charges, as means over directions and each element's atoms, are 2.58 for Ca, 2.49 for Mn, 4.21 for Sn and −2.24 for O. A line's dipole needn't follow from the mean Born charges, since their principal values run from 1.93 to 2.82 for Mn and from −2.88 to −1.77 for O.", "An imaginary frequency means that in r²SCAN+U the crystal would distort along that vibration. Moving the atoms along the vibration at 65i cm⁻¹ would lower the space group to Imm2 or R3, or further, depending on how its components are combined."]}, "run_times": {"this_property": ["r²SCAN+U finite-difference Γ-point phonons with their ground state (40 atoms, 54 k-points, spin-polarised): 14 min on 16 vCPUs (AMD EPYC).", "r²SCAN+U single point with Berry-phase polarisation, 24 runs (40 atoms, 5×5×5 k-mesh, spin-polarised): 28 s to 2.5 min each on 16 vCPUs (AMD EPYC), summing to 41 min.", "HSE06 single point (40 atoms, 3×3×3 k-mesh, spin-polarised): 68 s on 16 vCPUs (AMD EPYC).", "HSE06 DFPT permittivity and Born charges with their ground state (40 atoms, 3×3×3 k-mesh, further k-points of its own for the field's response, spin-polarised): 12 min on 32 vCPUs (AMD EPYC).", "Together these used 22 vCPU-hours."]}}